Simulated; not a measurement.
{"fragment": "Zn", "formula": "Zn", "covered_by": "Zn*, 16 in the cell, or 15.9 a nm²", "face": "Rh(111)", "about": "Part of a network of reactions for the thermal atomic layer deposition of Rh on itself. The slab was cut from the crystal at rev-vdW-DF2's lattice (a = 3.811 Å), and is 6.6 Å thick, with its lowest 50% of atoms held. In rev-vdW-DF2's tests of this slab with Cl, CO and an adatom, a finer k-mesh than the energies' moved an energy of adsorption by up to 0.01 eV (0.6%), a wider cell (where the site was the same) by 0.04 eV (2.1%), and more held layers by 0.06 eV (3.0%), where the percentages are of those energies' mean size. The clean slab has no moment in rev-vdW-DF2, but r²SCAN+rVV10 has a magnetic state that is 3 meV an atom lower, which isn't used.", "method": "Plane-wave PAW DFT in our DFT code. rev-vdW-DF2 made the structures and vibrations, from starts that learned potentials proposed, and r²SCAN+rVV10, optB88-vdW and RPBE are single points on those structures. optB88-vdW is close kin to rev-vdW-DF2, so their agreement shows little. RPBE has no dispersion, so it binds large fragments too weakly, to the slab and to each other. A star marks what is adsorbed. Energies are electronic, with no zero-point energy unless they say so. PET-MAD ran with D3 dispersion. The slab is Rh64, with its lowest 32 atoms held, in a cell of 1.01 nm² by 25 Å, with a dipole correction. Its k-mesh is 2×2 shifted for structures and 3×3 shifted for energies, which are extrapolated from a Gaussian smearing of 0.2 eV. Each energy had a search for lower electronic states. rev-vdW-DF2's also tested for a magnet, and the other methods have spin only where it found one. In a bond or a structure the slab's atoms are marked (s) and the layer's (l), and z is from the slab's highest atom under the layer alone. Atoms count as bonded within 1.22 times the sum of their covalent radii plus 0.1 Å, and hollows of different stacking aren't told apart. Wavenumbers are with the slab held still, so by the reduced mass the stretch of a bond to one of its atoms is too low, by up to about half where that atom is much the lighter. The layer is held still too, so the stretch of a heavy atom's bond to one of its light atoms can be several times too low. The layer serves as the surface. Its atoms stay near their places in the lowest arrangement found in which all touch the slab, and none of the slab's moves by over about 1.8 Å. Each energy is taken against that layer alone. Whatever the equation names is added to the whole layer. Whether such a layer would form, or last at a process's temperature, isn't tested here.", "the_layer_alone_in_rev-vdW-DF2": {"copies_by_their_bonds": {"Zn to 3 Rh": 16}, "contacts_of_bonding_length_between_copies": {"Zn–Zn": 48}}, "known_errors": ["Against 9 binding energies of H, O and small molecules on Ru, Rh and Ir, derived from measurements, the mean absolute error was 0.33 eV (29% of the mean size) in rev-vdW-DF2, 0.49 (43%) in r²SCAN+rVV10, 0.33 (29%) in optB88-vdW and 0.29 (25%) in RPBE. In rev-vdW-DF2, all of them were too strong. RPBE's error is mostly that of NH₃ and two alkanes, which it binds too weakly or not at all. In rev-vdW-DF2, 7 differences between them of over 0.2 eV (0.61 on average) were 25% off, and 100% had the right sign. So rev-vdW-DF2 missed our pass mark (0.2 eV and 25%, with differences under 50% off and 85% right in sign). Trends between faces are barely tested. No measured case had a halogen, a precursor or a large ligand, or was on Mo or a compound.", "That check is of clean faces. Among spectators only two values were checked, water's binding among O on Ru and CO's barrier to burning among O on Rh (with 0.44 of a layer, against the measured 0.5), and the mean absolute error was 0.18 eV (20% of the mean size) in rev-vdW-DF2, 0.33 (37%) in r²SCAN+rVV10, 0.18 (21%) in optB88-vdW and 0.27 (30%) in RPBE. These are too few for a pass.", "A lower arrangement may exist. A fragment that is no step's reactant has seldom had such a start.", "Of 161 random states and tops on covered faces, a search twice as long from another seed found one lower by over 0.1 eV for 29 (18%), by 1.12 eV at most, and only a higher one for 25. It found one for 1 of the 2 that had none.", "In 14 random cases with no spin in the narrower cells, VASP's r²SCAN+rVV10 gave the saddles' heights over their two ends within 0.008 eV of this program's on average (1.0% of their mean size), and 0.04 eV at worst."], "search": "The learned potential PET-MAD relaxed 32 starts. Another learned potential relaxed the lowest again, with more starts. DFT relaxed 4 of the proposed structures. The given state is from one that was taken from the path of a step.", "reaction": "Zn(g) → Zn*", "its_energy_eV": {"covered": {"rev-vdW-DF2": -0.43, "r²SCAN+rVV10": -0.77, "optB88-vdW": -0.43, "RPBE": -0.05, "range": "0.72 eV, 171% of their mean size (0.34 eV without RPBE)", "signs": "agree"}, "clean": {"rev-vdW-DF2": -1.69, "r²SCAN+rVV10": -2.13, "optB88-vdW": -1.65, "RPBE": -1.21}}, "rise_from_the_clean_face_eV": {"rev-vdW-DF2": 1.26, "r²SCAN+rVV10": 1.36, "optB88-vdW": 1.23, "RPBE": 1.16, "range": "0.20 eV, 16% of their mean size (0.13 eV without RPBE)", "signs": "agree"}, "in_rev-vdW-DF2": {"bonded": "Zn to 3 Zn", "bonded_on_the_clean_face": "Zn to 3 Rh", "bonds_to_the_slab_Å": {"Zn1–Zn(l)": [2.63, 2.63, 2.64]}, "bader_charge_e": 0.04, "work_function_eV": {"the_layer_alone": 4.66, "with_it": 4.41}, "wavenumbers_cm-1": "49 50 92", "structure_Å": "Zn1 0.00 0.00 4.20; Zn(l) 1.42 0.80 2.13; Zn(l) 0.00 -1.64 2.13; Zn(l) -1.41 0.80 2.13"}, "run_times": ["a search for a fragment's layers with the learned potential PET-MAD (84 atoms): 1,088 s on 16 vCPUs (AMD EPYC).", "anneals by molecular dynamics, and relaxations with a learned potential, and not DFT (80 atoms): 96 s on one shared H100.", "relaxations with a learned potential, and not DFT, 2 runs (80 to 81 atoms): 1 to 4 s each on one shared H100.", "rev-vdW-DF2 relaxation of a slab in our DFT code, 6 runs (80 to 81 atoms): 43 to 109 s each on 16 vCPUs (AMD EPYC, Intel Xeon).", "rev-vdW-DF2 single point on a slab in our DFT code, with a search for lower electronic states, 4 runs (80 to 81 atoms): 45 to 1,047 s each on 16 vCPUs (AMD EPYC, Intel Xeon).", "a search for a fragment's poses with the learned potential PET-MAD (81 atoms): 59 s on 16 vCPUs (Intel Xeon).", "r²SCAN+rVV10 single point on a slab in our DFT code, with a search for lower electronic states, 2 runs (80 to 81 atoms): 224 to 356 s each on 16 vCPUs (AMD EPYC, Intel Xeon).", "optB88-vdW single point on a slab in our DFT code, with a search for lower electronic states, 2 runs (80 to 81 atoms): 52 to 72 s each on 16 vCPUs (AMD EPYC).", "RPBE single point on a slab in our DFT code, with a search for lower electronic states, 2 runs (80 to 81 atoms): 35 to 49 s each on 16 vCPUs (AMD EPYC).", "rev-vdW-DF2 force constants of an adsorbate by finite differences in our DFT code (81 atoms): 93 s on 16 vCPUs (AMD EPYC)."]}